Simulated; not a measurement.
{"formula": "Sr2P7Br", "space_group": "P2_13", "property": "refractive index and optical absorption", "method": {"name": "r²SCAN by independent particles, moved to HSE06's gap, without excitons, local fields, phonons or spin–orbit coupling", "program": "dft", "known_error": "In our tests on 54 crystals with direct gaps over 1.2 eV, it missed the refractive index measured below the gap by 3% on average, while Abbe numbers were about a quarter too high, and absorption near the edge was often only half the measured."}, "notes": ["The onsets share the error of HSE06's gap. In our tests on 150 semiconductors to which it gave 1 to 4 eV, HSE06 missed the measured gap by 0.3 eV on average, and was up to about 1 eV too narrow in ionic ones.", "Coordinates of k are in the reciprocal axes of the conventional cell.", "The remaining notes are on the crystal's structure and ground state.", "The gap in r²SCAN is typically 20 to 30% too narrow, by our tests."], "values": {"refractive_index_at_long_wavelengths": 2.66, "electronic_permittivity": 7.08, "refractive_index_at_589_nm": 2.91, "abbe_number": 7.6, "onset_of_direct_absorption_at_1_per_μm_eV": 2.92, "onset_above_band_gap_eV": 0.09, "onset_of_direct_absorption_at_10_per_μm_eV": 3.08, "direct_absorption_at_589_nm_per_μm": 0, "efficiency_of_an_ideal_solar_cell_0.5_μm_thick_by_direct_absorption_percent": 5.7}, "structure": {"cell": {"a": 9.892}, "sites": [["Sr", "4a", 0.087, 0.087, 0.087], ["Sr", "4a", 0.3516, 0.3516, 0.3516], ["P", "4a", 0.5356, 0.5356, 0.5356], ["P", "12b", 0.0572, 0.3819, 0.2175], ["P", "12b", 0.1119, 0.77, 0.2021], ["Br", "4a", 0.9039, 0.9039, 0.9039]], "relaxed_in": "r²SCAN", "starting_structure": "a calculated one from the Materials Project"}, "ground_state": {"method": "r²SCAN", "program": "dft", "energy_above_hull_meV_per_atom": 0, "magnetic_order": "none"}, "notes_on_the_results": {"notes": ["Every transition is moved up by 0.43 eV, which makes the least direct gap 2.86 eV, as in HSE06. The band gap in HSE06 is 2.83 eV, and without phonons nothing is absorbed between the two.", "The transition across r²SCAN's least direct gap, at a point near k = (0.11, 0.11, 0.11), is weak: its Kane energy 2|p|²/m is 0.02 eV, as a mean over polarisations. The first transition at that point whose mean Kane energy is 1 eV or more lies 0.43 eV higher.", "Up to 10 eV, the mean ε₂, smoothed, has peaks of 9.1 at 3.6 eV and 13 at 5.7 eV.", "Sunlight (AM1.5G) offers 2.9 mA/cm² above the band gap of 2.83 eV, of which a film 500 nm thick on a mirror, with no reflection at its front, absorbs 2.4. With only the radiative loss of a perfect absorber with that gap, a film's efficiency would be 5.7%."]}, "run_times": {"this_property": ["HSE06 single point with band energies (40 atoms, 3×3×3 k-mesh, bands at 5 k-points): 97 s on 32 vCPUs (AMD EPYC).", "r²SCAN single point with independent-particle optics, 2 runs (40 atoms, 3×3×3 k-mesh): 28 s (1 k-point for the optics, 108 empty bands) and 8.5 min (217 empty bands) on 16 vCPUs (AMD EPYC).", "Together these used 3.2 vCPU-hours."]}}